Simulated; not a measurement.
{"formula": "Ca3Pa2MgP6", "space_group": "C2/m", "property": "refractive index and optical absorption", "method": {"name": "r²SCAN by independent particles, moved to HSE06's gap, without excitons, local fields, phonons or spin–orbit coupling", "program": "dft", "known_error": "In our tests on 54 crystals with direct gaps over 1.2 eV, it missed the refractive index measured below the gap by 3% on average, while Abbe numbers were about a quarter too high, and absorption near the edge was often only half the measured."}, "notes": ["If p, d or f levels of Pa form a band edge, spin–orbit coupling mixes them, which can brighten a weak or forbidden transition, though not one that parity forbids. r²SCAN misplaces the f levels of Pa, so the transitions from or to them are unreliable.", "The onsets share the error of HSE06's gap. In our three tests on gaps that end in an empty f level, HSE06 without spin–orbit coupling lay 0 to 1.1 eV above the measured optical gap.", "Coordinates of k are in the reciprocal axes of the conventional cell.", "The remaining notes are on the crystal's structure and ground state.", "Few compounds of Pa have been made, so a missing competing phase is likelier than usual.", "The gap in r²SCAN is typically 20 to 30% too narrow, by our tests."], "structure": {"cell": {"a": 6.993, "b": 12.102, "c": 7.04, "beta": 109.26}, "sites": [["Ca", "2a", 0, 0, 0], ["Ca", "4g", 0, 0.336, 0], ["Pa", "4h", 0, 0.1672, 0.5], ["Mg", "2d", 0, 0.5, 0.5], ["P", "4i", 0.2349, 0, 0.7295], ["P", "8j", 0.247, 0.3292, 0.728]], "relaxed_in": "r²SCAN", "starting_structure": "a calculated one from the Alexandria database"}, "values": {"refractive_index_at_long_wavelengths": 3.33, "electronic_permittivity": 11.1, "refractive_index_at_589_nm": 4.37, "refractive_index_at_589_nm_by_polarisation": {"perpendicular to the ab plane": 3.94, "along b": 4.51, "along a": 4.64}, "birefringence_at_long_wavelengths": 0.258, "birefringence_at_589_nm": 0.702, "abbe_number": null, "onset_of_direct_absorption_at_1_per_μm_eV": 1.66, "onset_above_band_gap_eV": 0.2, "onset_of_direct_absorption_at_10_per_μm_eV": 1.86, "direct_absorption_at_589_nm_per_μm": 38, "efficiency_of_an_ideal_solar_cell_0.5_μm_thick_by_direct_absorption_percent": 25.6}, "ground_state": {"method": "r²SCAN", "program": "dft", "energy_above_hull_meV_per_atom": 30, "magnetic_order": "none"}, "notes_on_the_results": {"notes": ["Every transition is moved up by 0.25 eV, which makes the least direct gap 1.53 eV, as in HSE06. The band gap in HSE06 is 1.47 eV, and without phonons nothing is absorbed between the two.", "The transition across r²SCAN's least direct gap, at the zone-boundary point k = (0, 1, 0), is forbidden or nearly so: its Kane energy 2|p|²/m is under 0.01 eV. The first transition at that point whose mean Kane energy is 1 eV or more lies 0.24 eV higher.", "The polarisations' onsets lie close together: their spread, from where one reaches 1 per μm to where all do, is 0.07 eV.", "Up to 9 eV, the mean ε₂, smoothed by 0.1 eV, has peaks of 17 at 2.3 eV and 8.9 at 6.6 eV.", "Light of 589 nm lies above the direct gap, so the index there is the real part of a complex one, which we haven't tested and which can change fast with the wavelength. The mean index doesn't rise from 656 nm to 486, where it is 4.96 and 2.99, so it has no Abbe number.", "Sunlight (AM1.5G) offers 30.3 mA/cm² above the band gap of 1.47 eV, of which a film 500 nm thick on a mirror, with no reflection at its front, absorbs 23.9 by direct transitions. With only the radiative loss of a perfect absorber with that gap, a film's efficiency would be 25.6%."]}, "run_times": {"this_property": ["HSE06 single point with band energies (12 atoms, 63 k-points, bands at 6 k-points): 5.4 min on 16 vCPUs (Intel Xeon).", "r²SCAN single point with independent-particle optics (12 atoms, 63 k-points, 140 bands, k·p interpolation between the k-points): 2.4 min on 4 vCPUs (Intel Xeon).", "r²SCAN single point with independent-particle optics (12 atoms, 63 k-points, 1 k-point for the optics, 57 empty bands): 31 s on 4 vCPUs (Intel Xeon).", "Together these used 99 vCPU-minutes."]}}